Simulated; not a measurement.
{"property": "adsorption energy", "adsorbate": "H2", "adsorbate_name": "hydrogen", "adsorbate_formula": "H2", "surface": "bare CoSi₂(111), ending in a Si–Co–Si trilayer", "series": ["Adsorption of light diatomic gases on bare CoSi₂(111), ending in a Si–Co–Si trilayer, changing the molecule", "Adsorption of H2 on bare silicides and aluminides, changing the compound"], "definition": "The energy of the slab with one adsorbate, less those of the relaxed clean slab and the free adsorbate, so that a negative one means binding. It has no zero-point, thermal or spin–orbit term.", "method": "Plane-wave PAW DFT, with a dipole correction and Gaussian smearing of 0.2 eV, extrapolated to none. r²SCAN+rVV10 relaxed the slabs at a cutoff of 570 eV with a shifted 3×3 mesh. rev-vdW-DF2 and vdW-DF2 each relaxed the lowest structure and its references again, with no search of its own (so a looser form may be lower in it) and with the slab scaled to its own lattice, at 510 eV (570 for vdW-DF2). The free adsorbate is in a box, at Γ with 0.01 eV of smearing. The DFT code's cutoffs are the middle of a smooth edge, and its single points have its search for lower electronic states. The slab's runs have no spin.", "slab": "The slab was cut from the bulk crystal, with 3 Si–Co–Si trilayers. The lowest is held at the bulk's places. Its cell has 54 Si and 27 Co, and one adsorbate on one side, which is 0.91 per nm².", "search": "The learned potential PET-MAD with D3 and another learned potential proposed poses from 208 starts and 24 further moves. DFT took a few steps in 10 trials, and went on to relax 5. The search was for the whole molecule, and didn't look for its reactions, whose products may lie much lower. Starts were put in contact, so a barrier may lie between the gas and a structure here.", "known_errors": "This sort of face wasn't checked against measurements. On others r²SCAN+rVV10 mostly bound small adsorbates too strongly, with mean errors of 23% for atoms, radicals and CO on bare metals, 31% for other molecules there and 41% on bare conducting compounds. Against the RPA on its own structures, on Cu, Ru, Mo and TiN, r²SCAN+rVV10 bound molecules more strongly by 0.42 eV on average (44%, in 38 cases), and atoms and radicals by 0.45 eV (12%, in 17). rev-vdW-DF2 did so by 21% and 13%. In 70 random cases, two searches that were at least as thorough as this one differed by over 0.05 eV in five (by up to 1.2 eV, or about 50%), and in a sixth only one of them found a minimum with the molecule whole. So a lower structure is missed in a few per cent or more. In 25 cases, 1.3 to 2 times the area moved the energy by 0.02 eV on average (1%), and 0.19 at most. On ten metallic faces two more held layers moved CO's and O's energies by 0.06 eV on average (2%), and by 0.13 at most.", "adsorption_energy_eV": {"r²SCAN+rVV10": -0.04, "rev-vdW-DF2": -0.05, "vdW-DF2": -0.06}, "agreement": "The 3 functionals agree on the sign. They span 0.02 eV, where r²SCAN+rVV10's value is nearly zero.", "lower_product_from_another_start": {"about": "So in r²SCAN+rVV10 the whole adsorbate is at best metastable. The barrier to this wasn't calculated and may be high, and other products may lie lower.", "binding": "It is split into 2 × H (bonded to the surface's Co and Si). Within the adsorbate 1 H–H bond opened.", "energy_from_the_same_zero_eV": {"r²SCAN+rVV10": -0.82, "rev-vdW-DF2": -0.55, "vdW-DF2": -0.04}}, "in_r²SCAN+rVV10": {"geometry": {"about": "A bond here is a distance within 0.4 Å of the sum of two covalent radii, or 0.3 Å with H.", "binding": "No atom of it is within bonding distance of the surface, and it has no ordinary hydrogen bond.", "pair_that_comes_nearest_to_a_bond_ang": {"adsorbate H to surface Si": 3.51}, "height_of_its_lowest_H_over_the_outermost_Si_ang": 2.77, "its_most_changed_bonds_free_and_adsorbed_ang": {"H–H": [[0.741, 0.744]]}, "largest_move_in_the_slab_but_for_H_ang": {"Co": 0.0}, "shortest_distance_to_its_periodic_images_ang": 11.26}, "parts_of_the_energy_eV": {"straining_the_slab": 0.0, "straining_the_adsorbate": 0.0, "joining_the_two_in_those_shapes": -0.04}, "rVV10's_term_within_the_whole_eV": -0.03, "bader_charges_e": {"net_on_the_adsorbate's_atoms": -0.01}, "dipole_of_the_free_adsorbate_debye": 0.0, "work_function_clean_and_covered_eV": [5.33, 5.32], "vibrations": {"about": "Harmonic and unscaled. The slab is fixed. Modes against the surface are rough, and those under 100 cm⁻¹ aren't listed.", "free_per_cm": [4434], "adsorbed_per_cm": [4391, 117, 105, 105], "change_of_zero_point_energy_on_adsorption_eV": 0.03}, "structure": {"about": "In Å, from the slab's nearest atom, with z along the outward normal.", "cell_ang": [[11.259, 0.0, 0.0], [-5.629, 9.75, 0.0], [0.0, 0.0, 25.0]], "adsorbate": ["H -1.87 -1.09 2.77", "H -1.86 -1.09 3.52"], "nearest_atoms_of_the_slab": ["Si 0.00 0.00 0.00", "Si -1.88 -3.25 0.00", "Si -3.75 0.00 0.00", "Co 0.00 -2.17 -0.66", "Co -1.87 1.08 -0.66", "Co -3.75 -2.17 -0.66", "Si -1.87 -1.09 -1.45", "Si 1.88 -3.25 0.00", "Si -1.88 3.25 0.00", "Si -5.63 -3.25 0.00"]}}, "as_the_other_functionals_relaxed_it": {"rev-vdW-DF2": {"lattice_longer_by_percent": 0.8, "distance_from_its_H_to_Si_ang": 3.59}, "vdW-DF2": {"lattice_longer_by_percent": 3.1, "distance_from_its_H_to_Si_ang": 3.58}}, "orbital_levels_from_the_vacuum_eV": {"about": "An empty level within 1.2 eV of the vacuum is left out.", "r²SCAN+rVV10": {"free_adsorbate": {"highest_filled": -10.78}}}, "runs_below": "They are those on the slab with its adsorbate, and any that ran out of memory. The references' had like inputs, and are left out with their warnings. The first steps were stopped after six on purpose, which the DFT code can call a failure.", "run_times": ["relaxations with a learned potential, and not DFT (83 atoms): 15 s on one shared H100.", "search for poses with the learned potential PET-MAD-S 1.6.0 and D3 (83 atoms): 679 s on 16 vCPUs (AMD EPYC).", "r²SCAN+rVV10 first steps from several poses in the DFT code, 3 runs (83 atoms): 605 to 1,338 s each on 8 vCPUs (AMD EPYC).", "r²SCAN+rVV10 relaxation, 4 runs (83 atoms): 107 to 305 s each on 8 vCPUs (AMD EPYC).", "r²SCAN+rVV10 forces at displaced structures, for vibrations, in the DFT code (83 atoms): 1,211 s on 8 vCPUs (AMD EPYC).", "r²SCAN+rVV10 single point, 4 runs (83 atoms): 336 to 441 s each on 8 vCPUs (AMD EPYC, Intel Xeon).", "rev-vdW-DF2 relaxation, 2 runs (83 atoms): 146 to 175 s each on 8 vCPUs (AMD EPYC).", "rev-vdW-DF2 single point, 2 runs (83 atoms): 85 to 128 s each on 8 vCPUs (AMD EPYC).", "vdW-DF2 relaxation, 2 runs (83 atoms): 276 to 368 s each on 8 vCPUs (AMD EPYC).", "vdW-DF2 single point, 2 runs (83 atoms): 91 to 94 s each on 8 vCPUs (AMD EPYC)."]}